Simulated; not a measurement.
{"formula": "LiCoO2", "space_group": "R-3m", "property": "relaxed structure and ground state", "method": {"name": "PBEsol", "program": "dft", "in_general": "The crystal is relaxed with density functional theory in a plane-wave PAW code, using PBEsol, a GGA functional, with spin. DFT starts from a learned potential's guess (PET-MAD or PET-OMat) where that lies near the starting structure, and from the starting structure too where the guess goes far. A few collinear magnetic orders are tried wherever a moment survives, and the relaxation keeps the starting symmetry unless such an order lowers it. All this is at 0 K, for perfectly ordered crystals, without zero-point energy, spin–orbit coupling, a Hubbard U or long-range dispersion forces."}, "values": {"volume_Å3_per_atom": 7.9, "density_g_per_cm3": 5.15, "formation_energy_eV_per_atom": -1.551, "band_gap_eV": 0.99, "least_direct_gap_eV": 1.03, "magnetic_order": "none"}, "structure": {"cell": {"a": 2.816, "c": 13.799}, "sites": [["Li", "3a", 0, 0, 0], ["Co", "3b", 0, 0, 0.5], ["O", "6c", 0, 0, 0.239]], "relaxed_in": "PBEsol", "starting_structure": "a measured one from the Crystallography Open Database", "before_relaxation": {"space_group": "R-3m", "cell": {"a": 2.815, "c": 14.052}, "sites": [["Li", "3a", 0, 0, 0], ["Co", "3b", 0, 0, 0.5], ["O", "6c", 0, 0, 0.2397]]}}, "measured": ["Measured at 298 K: a = 2.815 Å and c = 14.052 Å (Lin et al., Crystal Growth & Design, 2012; COD 4505482). The relaxed volume is 1.7% smaller. In the measured cell, the relaxed fractional coordinates put every atom within 0.01 Å of its measured place."], "notes_on_the_results": {"notes": ["Relaxed LiCoO₂: space group R-3m, 4 atoms in the primitive cell, 7.90 Å³ per atom, 5.15 g/cm³", "Neighbours: Li has 6 O at 2.08 Å [LiO₆ octahedron, angles 85 to 95°]. Co has 6 O at 1.91 Å [CoO₆ octahedron, angles 85 to 95°]. O has 3 Co at 1.91 Å and 3 Li at 2.08 Å. The shortest Li–Li distance is 2.82 Å, Co–Co 2.82 Å and Li–Co 2.82 Å.", "Formation energy: −1.551 eV per atom, from bcc Li (space group Im-3m), ferromagnetic hcp Co (space group P6_3/mmc) and O₂ molecules.", "Magnetism: no moments. No lower state came from starting with parallel or opposed spins.", "Band gap (PBEsol): 0.99 eV, indirect, from a point near k = (0.2, 0, 1.2) to a point near k = (0.27, 0, 1.07). At their nearest, the two edges' k-points lie 0.20 Å⁻¹ apart. The least direct gap is 1.03 eV, at a point near k = (0.25, 0, 1.07). Here k is in the reciprocal axes of the conventional cell."]}, "run_times": {"this_calculation": ["PBEsol single point, 8 runs: from 1 s (4 atoms, 196 k-points, light settings) to 34 s (8 atoms, 256 k-points, spin-polarised, light settings) on 4 vCPUs (Intel Xeon), summing to 80 s.", "PBEsol relaxation (4 atoms, 256 k-points, 6 steps): 3 s on 4 vCPUs (Intel Xeon).", "PBEsol single point with band energies, 3 runs (4 atoms, 864 k-points): from 1 s (bands at 15 k-points) to 4 s (bands at 51 k-points) on 4 vCPUs (Intel Xeon), summing to 8 s.", "Together these used 6.1 vCPU-minutes."]}}